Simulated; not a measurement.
{"formula": "La3RhPd", "space_group": "P-1", "property": "orbital make-up of the electronic states", "method": {"name": "r²SCAN, with Löwdin's projections of the states", "program": "our DFT code", "known_error": "In our tests on 61 crystals, our DFT code and VASP agreed within 0.05 eV on a centre and 1 point on a share nine times in ten, but another choice of orbitals often changes a share by 10 to 60% of itself, and typically moves a centre by 0.1 eV, or by 0.3 for an early metal's d and 0.7 for a metal's p."}, "notes": ["Our DFT code projects the states on free atoms' orbitals, made orthogonal by Löwdin's method, and our own script averages over energy, so counts and shares are approximate.", "A shell's centre is the mean energy of the middle 80% of its filled states, over all its element's atoms, and its marks are the means around their 10% and 90% points. Its count includes its share of the bonds, so a formally empty shell has one too.", "Energies are from the Fermi level, and states are counted down to −12 eV, or −17 for La 5d. A shell may have gaps between its marks, so its centre is a mean and needn't be a level. Weight in a distant band can pull a mark far out, and the centre too.", "Densities of states are of both spins, and are converged to about 5%, except beside narrow peaks and in dips. Those at the Fermi level are averaged over about 0.1 eV, so beside a steep edge they take in its tail.", "The rest of the states lies in shells that aren't named, such as most elements' outer s, or in no orbital, as between the atoms. Most metals' empty p shells aren't projected on, so their neighbours' counts and shares take in part of that weight.", "The d shell of La is wide enough to take in part of the neighbours' states, so its weight in the filled states and at the Fermi level can be too high.", "The f shell of La is empty in the free atom, so its count is mixed in from other states, and its weight in the filled states and at the Fermi level depends much on the projection."], "values": {"filled_shells": {"La 5d": {"electrons_per_atom": 2.1, "centre_eV": -1.78, "lower_mark_eV": -3.6, "upper_mark_eV": -0.2}, "La 4f": {"electrons_per_atom": 0.2, "centre_eV": -2.04, "lower_mark_eV": -3.5, "upper_mark_eV": -0.2}, "Rh 4d": {"electrons_per_atom": 8.3, "centre_eV": -2.68, "lower_mark_eV": -3.4, "upper_mark_eV": -1.9}, "Pd 4d": {"electrons_per_atom": 9.2, "centre_eV": -3.43, "lower_mark_eV": -4.0, "upper_mark_eV": -2.7}}, "states_at_the_fermi_level_per_eV_per_atom": 0.89, "mean_states_per_eV_per_atom_in_ranges_from_the_fermi_level": {"−1.5 to 0 eV": 0.67, "−0.3 to 0 eV": 0.94, "0 to 0.3 eV": 0.89, "0 to 1.5 eV": 1.17}, "shares_at_the_fermi_level_percent": {"La 5d": 68, "La 4f": 6, "Rh 4d": 5, "Pd 4d": 3, "the rest": 19}, "states_at_the_fermi_level_per_eV_per_atom_of_its_element": {"La 5d": 1.01, "La 4f": 0.088, "Rh 4d": 0.2, "Pd 4d": 0.12}}, "structure": {"cell": {"a": 6.243, "b": 6.786, "c": 7.818, "alpha": 77.3, "beta": 88.02, "gamma": 64.22}, "sites": [["La", "2i", 0.0839, 0.1663, 0.1427], ["La", "2i", 0.2552, 0.1766, 0.6469], ["La", "2i", 0.4486, 0.5074, 0.2333], ["Rh", "2i", 0.4009, 0.8554, 0.9519], ["Pd", "2i", 0.2254, 0.8236, 0.4731]], "relaxed_in": "r²SCAN", "starting_structure": "a calculated one from the Alexandria database"}, "ground_state": {"method": "r²SCAN", "program": "our DFT code", "energy_above_hull_meV_per_atom": 49, "magnetic_order": "none"}, "notes_on_the_results": {"notes": ["Within 1.5 eV of the Fermi level the density of states, per eV and atom and averaged over about 0.1 eV, is highest (1.55) at +1.10 eV. Within 1.5 eV of the Fermi level it is lowest (0.37) at −0.55 eV.", "The remaining notes are on the crystal's structure and ground state.", "Another structure of this formula, one from Alexandria in space group P2_1/c, lies 20 meV per atom below the crystal."]}, "run_times": {"this_property": ["Our DFT code, r²SCAN single point with density of states (10 atoms, 210 k-points, 1,188-point k-mesh for the density of states): 2.1 min on 16 vCPUs (Intel Xeon)."]}}